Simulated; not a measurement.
{"formula": "Fe3Al2Ge", "space_group": "P6_3/mmc", "property": "magnetic ground state among collinear orders", "method": {"name": "r²SCAN", "program": "dft", "known_error": "On metals of V to Ni other than oxides and halides in our tests, it told rightly whether a magnet has a net moment or is an antiferromagnet in 82 of 96, made strong magnets' net moments 14% too large on average, and gave moments to 13 of 22 that have no magnetic order. Its competing phases and elements may have used one too. Put on one zero, their energies agreed within 0.13 meV per atom in nine of ten, but about one magnetic run in fifty ended in another state."}, "notes": ["The moments are spins alone, and a site's is that within a sphere whose radius is about 0.4 of its atom's shortest bond.", "r²SCAN puts the magnetic metals Cr, Fe and Co too low in energy beside many of their compounds, so one that has been made can seem unstable, most of all where that element is among its competing phases.", "r²SCAN can give a metal moments that are too large, or that the real one lacks, and can choose the wrong order."], "caution": "Some of these results are doubtful; see the notes after them.", "structure": {"cell": {"a": 4.905, "c": 7.535}, "sites": [["Fe", "6h", 0.1727, 0.3454, 0.25], ["Al", "4f", "1/3", "2/3", 0.5646], ["Ge", "2a", 0, 0, 0]], "relaxed_in": "r²SCAN", "starting_structure": "a calculated one from the Alexandria database"}, "values": {"magnetic_order": "antiferromagnetic", "kind_of_order_is_decided_in_this_method": true, "net_moment_μB_per_formula_unit": 0.0, "site_moments_μB": {"Fe": [2.31, -2.31], "Al": [0.04, -0.04]}, "list_of_orders": [{"order": "the ground state's order (spins opposed in none of the Fe–Fe pairs at 2.36 Å, none at 2.51 Å and all at 4.05 Å)", "energy_meV_per_magnetic_atom": -50}, {"order": "spins opposed in none of the Fe–Fe pairs at 2.36 Å, none at 2.51 Å and half at 4.05 Å", "energy_meV_per_magnetic_atom": -12.1}, {"order": "parallel spins", "energy_meV_per_magnetic_atom": 0}, {"order": "spins opposed in none of the Fe–Fe pairs at 2.36 Å, 2/3 at 2.51 Å and 2/3 at 4.05 Å", "energy_meV_per_magnetic_atom": 12.3}]}, "ground_state": {"method": "r²SCAN", "program": "dft", "energy_above_hull_meV_per_atom": 52}, "notes_on_the_results": {"notes": ["By their coarse meshes of k-points, the list's energies can be several meV off.", "Spins are parallel out to 2.54 Å, and opposed in all of the Fe–Fe pairs at 4.04 Å and in none at 4.25 Å. The spins form alternating (001) layers, 3.8 Å apart.", "This is the lowest state found from 19 collinear starts. The list's distances and energies, per Fe, are from rougher runs with fewer k-points, on the structure relaxed from parallel spins. With the two compared states relaxed and with the full k-points, this state lies 54 meV per Fe below parallel spins. The list leaves out further states, from +74 up."]}}